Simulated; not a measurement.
{"formula": "LaMnF5", "space_group": "C2/c", "property": "magnetic ordering temperature, exchange couplings and magnons", "method": {"name": "r²SCAN+U (U = 1.7 eV on Mn) fit to collinear orders' energies, with a classical Monte Carlo", "program": "The DFT code and UppASD 6.0.2", "known_error": "On oxides and fluorides with a U it was mostly too low, and came within a quarter of the measured ordering temperature for 7 of 9 in our first test but only 1 of 11 in a second, where it gave 0.1 to 2 times the measured one, and it was far too high for a ferromagnetic iodide."}, "notes": ["These values belong to the calculated collinear order, which may well not be the real one, and another order would have others.", "The couplings are from the energies of collinear orders, with the relaxed crystal held. 16 runs were made, in cells of up to 28 atoms. The k-meshes have 24 to 45 points.", "The model leaves out anisotropy, which can hold a collinear order against a small gain.", "The Curie–Weiss temperature is much rougher than an ordering temperature, and can have the wrong sign where couplings compete.", "A coupling's neighbours are the number of such pairs that an atom of its first site has, on average.", "With the same couplings, quantum spins S would have mean-field and Curie–Weiss temperatures (S + 1)/S times as large as these classical ones.", "With a U the couplings and magnons may still be too strong. Classical spins order too low, which can hide that in the temperature.", "The remaining notes are on the crystal's structure and ground state.", "In our tests on five chlorides and bromides, the gap in r²SCAN with a U was up to 1.5 eV too narrow. We have tested no fluoride, whose gap may be several eV too narrow.", "r²SCAN+U can choose the wrong magnetic order, or give one to a crystal that really has none."], "caution": "Some of these results are doubtful; see the notes after them.", "values": {"neel_temperature_K": null, "mean_field_temperature_K": null, "curie_weiss_temperature_K": -25, "model_keeps_the_order": false, "magnon_bandwidth_meV": null, "mean_spins_with_what_they_induce_μB": {"Mn": 5.0}, "chief_couplings": [{"pair": "Mn–Mn", "distance_Å": 4.03, "neighbours": 2, "spins": "opposed", "J_meV": -3.2}, {"pair": "Mn–Mn", "distance_Å": 5.9, "neighbours": 8, "spins": "half opposed", "J_meV": 0.0}, {"pair": "Mn–Mn", "distance_Å": 6.96, "neighbours": 2, "spins": "parallel", "J_meV": -0.03}, {"pair": "Mn–Mn", "distance_Å": 8.05, "neighbours": 6, "spins": "67% opposed", "J_meV": 0.0}]}, "structure": {"cell": {"a": 9.526, "b": 6.965, "c": 8.054, "beta": 114.9}, "sites": [["La", "4e", 0, 0.4469, 0.25], ["Mn", "4a", 0, 0, 0], ["F", "4e", 0, 0.1003, 0.25], ["F", "8f", 0.0074, 0.3095, 0.9677], ["F", "8f", 0.2375, 0.0198, 0.6216]], "relaxed_in": "r²SCAN+U (U = 1.7 eV on Mn)", "starting_structure": "a guess, made by putting other elements into a known structure and scaling its cell"}, "ground_state": {"method": "r²SCAN+U", "program": "dft", "energy_above_hull_meV_per_atom": 102, "magnetic_order": "antiferromagnetic"}, "notes_on_the_results": {"notes": ["They are fitted to E = −Σ J e·e over pairs of unit vectors, so a positive J favours parallel spins. There are 7 couplings, out to 8.1 Å, which take in those of longer bonds. The fit misses the energies by 0.00 meV per spin, where those energies span 6.5 meV per spin.", "All of one atom's couplings add up to: Mn +6.32 meV. In such a sum each counts as positive where it favours this order. In the model, parallel spins lie 6.4 meV per spin above this order, with the structure held.", "Cooled in UppASD, the model ends in a spiral or canted state, 0.07 meV per spin below this order. That gain is 2.1% of the cooled state's energy. In that state the Mn–Mn pairs at 5.90 Å that are parallel in this order have a mean cosine of 0.00, and the Mn–Mn pairs at 6.96 Å that are parallel in this order have a mean cosine of −1.00.", "In a classical Monte Carlo (UppASD) the cooled state orders at 2.5 K, against 25 K in mean field. Since that state isn't the collinear order that was calculated, neither of its temperatures is given as a value. Its couplings of over a twentieth of the strongest join the spins only into chains. The Monte Carlo's figure then rests on what little holds the order together, and on the shape of the sample that was simulated, so it isn't given as a value. Whether and where the real crystal orders would also depend on quantum fluctuations and on the anisotropy, which is left out."]}, "run_times": {"this_property": ["r²SCAN+U single point, 15 runs (spin-polarised): from 8 s (14 atoms, 45 k-points) to 21 s (28 atoms, 24 k-points) on 16 vCPUs, summing to 3.3 min.", "r²SCAN+U single point (14 atoms, 45 k-points, spin-polarised): 14 s on 4 vCPUs (AMD EPYC).", "UppASD, classical Heisenberg Monte Carlo temperature scan with the model's ground state (2 spins and 18 couplings per cell, supercells of some thousands of spins): 37 s on 16 vCPUs (Intel Xeon).", "Together these used 63 vCPU-minutes."]}}